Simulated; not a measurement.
{"material": "amorphous Si₉₁Ca₉ oxynitride with 55% N", "family": "silicate glasses and oxynitrides", "design": {"base": "Si", "second": "Ca", "second_percent": 9, "third": null, "third_percent": 0, "fourth": null, "fourth_percent": 0, "nitrogen": 55}, "nominal_atomic_percent": {"Ca": 3.6, "N": 32.98, "O": 26.99, "Si": 36.43}, "method": "One cell of this glass, which learned potentials quenched from the melt and DFT then relaxed. One cell's values scatter about the glass's. Springs kept the hot anions from pairing. So fast a quench leaves more disorder than a real glass has, and the composition may really crystallise or unmix. VASP then calculated the cells in r²SCAN+rVV10 at one k-point, without spin. A cell counts as relaxed if no force is over 0.15 eV/Å. A learned potential proposes how the ions follow a strain or a field, and directions in which it slides are pinned. That can leave one cell's modulus a fifth too high. The moduli are Voigt's averages, an upper bound. Neighbours are counted within 1.32 times the cation's usual distance to its three nearest anions, and their means are over the cations. The mean bond length averages each kind of bond's median. The formation energy is from the elements' crystals and molecules, whose runs had their own cutoff and k-meshes, with no correction. The electrons' responses are plain r²SCAN's. The spectrum is of independent electrons on a finer mesh, with the empty bands raised by HSE06's shift. Tauc's line is fitted where α is 30,000 to 200,000 per cm, and no gap is given where it ends well below the cells' lowest transitions. The index is at 633 nm, from ε∞ in a finite field, with that spectrum's dispersion.", "check_against_measurements": {"summary": "Against measurements on dense films and bulk glasses of oxides and oxynitrides, this method's mean error, and its root-mean-square error in a change, were: density 1% low and 5% (45 cases); Young's modulus 18% low and 21% (29 cases); index 1% high and 3% (34 cases); dielectric constant κ 3% low and 37% (76 cases); Tauc gap 13% low and 23% (31 cases, and 1 with no value). Over amorphous materials of all sorts, they were 1% high and 2% for 50 bond lengths, and 1% high and 13% for 53 coordination numbers. No formation energy or thermal conductivity was compared.", "properties": {"density": {"bar": "met", "least_change_taken_as_resolved": "12%"}, "Young's modulus": {"bar": "missed, with an error in a change of 21% (23% among films), against a bar of 11% and 64% for predicting no change", "least_change_taken_as_resolved": "26%"}, "refractive index": {"bar": "missed, with an error in a change of 4.1% among films, against a bar of 3.5% and 19% for predicting no change", "least_change_taken_as_resolved": "7%"}, "dielectric constant κ": {"bar": "missed, with an error in a change of 37% (45% among films), against a bar of 15% and 90% for predicting no change", "least_change_taken_as_resolved": "57%"}, "Tauc gap": {"bar": "missed, with an error in a change of 23%, against a bar of 9% and 39% for predicting no change", "least_change_taken_as_resolved": "26%"}, "mean bond length": {"bar": "missed, with an error in a change of 2.7% among films, against a bar of 2% and 22% for predicting no change", "least_change_taken_as_resolved": "4%"}, "mean coordination number": {"bar": "missed, with an error in a change of 13% (15% among films), against a bar of 10% and 69% for predicting no change", "least_change_taken_as_resolved": "17%"}}}, "atoms_in_the_cell": {"Ca": 3, "N": 32, "O": 27, "Si": 36}, "density_g_per_cm3": 2.87, "youngs_modulus_gpa": 158.582, "mean_coordination": 4.154, "mean_bond_length_angstrom": 1.801, "formation_energy_ev_per_atom": -1.884, "static_dielectric_constant": 7.833, "refractive_index": 1.825, "tauc_gap_ev": 5.131, "bulk_modulus_gpa": 104.724, "shear_modulus_gpa": 63.554, "electronic_dielectric_constant": 3.257, "hse06_gap_between_levels_at_gamma_ev": 4.523, "failures": [], "structure_from_the_learned_potential": {"cubic_cell_side_angstrom": 10.504, "positions_angstrom": {"Ca": [[3.923, 5.296, 3.779], [2.657, 1.333, 4.17], [1.757, 6.769, 9.961]], "N": [[1.703, 9.534, 1.144], [1.326, 4.785, 6.794], [8.832, 1.705, 9.733], [4.435, 2.971, 0.471], [9.121, 3.402, 6.154], [6.162, 9.662, 4.108], [7.914, 9.696, 9.238], [5.259, 9.964, 8.25], [10.486, 0.032, 7.907], [7.189, 5.702, 6.872], [4.645, 7.804, 4.992], [9.642, 6.179, 5.918], [7.294, 2.605, 0.999], [4.303, 8.218, 0.253], [8.501, 6.915, 9.146], [7.33, 1.866, 4.42], [10.117, 8.739, 5.575], [2.793, 4.878, 1.547], [4.028, 5.715, 6.728], [7.586, 4.735, 4.321], [2.1, 1.939, 1.833], [7.79, 7.422, 4.324], [1.93, 7.254, 5.865], [3.508, 8.37, 7.723], [7.906, 0.922, 7.196], [3.719, 9.727, 2.905], [7.761, 0.105, 2.018], [10.012, 0.742, 1.419], [3.043, 4.882, 9.227], [5.81, 7.072, 8.425], [1.722, 1.384, 9.984], [5.975, 6.815, 2.726]], "O": [[0.67, 6.928, 1.635], [1.47, 10.142, 5.43], [5.496, 1.358, 2.591], [10.12, 9.065, 2.967], [8.735, 5.945, 2.189], [5.152, 5.61, 0.448], [3.339, 3.132, 6.977], [6.284, 1.898, 9.133], [2.682, 0.55, 7.696], [5.304, 3.551, 5.257], [7.658, 4.371, 9.593], [7.884, 8.285, 6.808], [5.409, 1.509, 6.816], [10.078, 5.272, 0.125], [5.575, 3.999, 7.884], [9.767, 0.954, 5.329], [0.619, 7.056, 8.205], [1.763, 8.12, 3.571], [5.727, 3.801, 2.805], [0.339, 4.276, 2.43], [3.94, 10.303, 5.628], [2.477, 3.543, 3.879], [0.818, 2.396, 7.602], [3.976, 0.365, 0.436], [6.883, 7.812, 0.487], [9.793, 4.511, 8.333], [9.299, 8.614, 0.731]], "Si": [[8.398, 4.957, 5.859], [10.225, 5.572, 1.694], [6.744, 0.552, 3.321], [5.702, 2.66, 1.603], [6.197, 7.946, 4.099], [8.844, 7.678, 5.631], [1.912, 3.69, 2.366], [4.811, 8.397, 8.926], [8.48, 1.357, 0.92], [1.111, 0.739, 0.964], [8.877, 0.368, 8.562], [8.157, 8.319, 10.108], [8.986, 5.317, 9.433], [4.921, 3.018, 6.769], [3.806, 4.631, 0.214], [8.457, 1.812, 5.796], [4.451, 9.448, 4.332], [3.193, 1.787, 0.42], [7.553, 6.096, 3.265], [3.524, 9.528, 1.261], [5.542, 7.093, 0.996], [1.221, 8.516, 5.034], [7.44, 7.122, 7.839], [0.042, 3.713, 7.169], [6.347, 0.752, 7.965], [1.312, 1.068, 8.37], [0.934, 8.423, 2.233], [9.213, 9.779, 1.865], [3.828, 10.024, 7.272], [0.704, 6.381, 6.783], [5.577, 5.591, 7.506], [2.86, 4.61, 7.574], [6.548, 3.402, 4.188], [10.471, 10.278, 6.189], [7.476, 2.777, 9.781], [3.574, 7.308, 6.342]]}}, "structure_relaxed_by_dft": {"cubic_cell_side_angstrom": 10.518, "positions_angstrom": {"Ca": [[3.926, 5.296, 3.79], [2.681, 1.347, 4.175], [1.747, 6.769, 9.983]], "N": [[1.712, 9.537, 1.143], [1.319, 4.789, 6.807], [8.852, 1.715, 9.751], [4.438, 2.973, 0.469], [9.128, 3.407, 6.167], [6.167, 9.671, 4.112], [7.935, 9.714, 9.26], [5.266, 9.99, 8.265], [10.505, 0.03, 7.919], [7.195, 5.712, 6.884], [4.645, 7.814, 4.989], [9.652, 6.195, 5.923], [7.297, 2.591, 1.001], [4.317, 8.23, 0.261], [8.521, 6.932, 9.15], [7.332, 1.87, 4.437], [10.13, 8.755, 5.581], [2.806, 4.886, 1.553], [4.024, 5.727, 6.741], [7.591, 4.744, 4.336], [2.106, 1.945, 1.832], [7.804, 7.434, 4.324], [1.924, 7.257, 5.863], [3.519, 8.39, 7.72], [7.914, 0.917, 7.209], [3.711, 9.768, 2.918], [7.781, 0.113, 2.047], [10.027, 0.719, 1.392], [3.035, 4.884, 9.246], [5.812, 7.092, 8.424], [1.736, 1.373, 9.995], [5.993, 6.822, 2.724]], "O": [[0.679, 6.923, 1.663], [1.475, 10.157, 5.428], [5.498, 1.365, 2.608], [10.146, 9.072, 2.974], [8.751, 5.934, 2.197], [5.159, 5.617, 0.437], [3.337, 3.143, 6.989], [6.299, 1.916, 9.139], [2.687, 0.562, 7.692], [5.307, 3.567, 5.264], [7.673, 4.382, 9.622], [7.882, 8.297, 6.808], [5.405, 1.519, 6.827], [10.102, 5.292, 0.123], [5.574, 4.012, 7.891], [9.785, 0.961, 5.345], [0.636, 7.055, 8.217], [1.78, 8.129, 3.576], [5.726, 3.811, 2.809], [0.343, 4.265, 2.424], [3.951, 10.32, 5.634], [2.492, 3.551, 3.878], [0.814, 2.407, 7.637], [3.99, 0.36, 0.44], [6.896, 7.808, 0.474], [9.793, 4.527, 8.337], [9.306, 8.604, 0.751]], "Si": [[8.407, 4.969, 5.874], [10.244, 5.57, 1.7], [6.746, 0.555, 3.336], [5.704, 2.662, 1.608], [6.209, 7.955, 4.102], [8.855, 7.696, 5.634], [1.923, 3.691, 2.361], [4.816, 8.416, 8.934], [8.495, 1.352, 0.923], [1.12, 0.735, 0.965], [8.894, 0.374, 8.582], [8.177, 8.33, 10.123], [8.998, 5.333, 9.448], [4.919, 3.029, 6.776], [3.813, 4.633, 0.214], [8.465, 1.814, 5.81], [4.456, 9.46, 4.336], [3.203, 1.784, 0.419], [7.564, 6.098, 3.27], [3.538, 9.541, 1.272], [5.553, 7.097, 0.992], [1.221, 8.529, 5.035], [7.445, 7.135, 7.849], [0.035, 3.717, 7.184], [6.351, 0.765, 7.975], [1.317, 1.066, 8.382], [0.95, 8.432, 2.236], [9.224, 9.783, 1.876], [3.838, 10.049, 7.278], [0.699, 6.388, 6.786], [5.578, 5.607, 7.511], [2.854, 4.62, 7.592], [6.555, 3.409, 4.194], [10.49, 10.293, 6.199], [7.492, 2.783, 9.805], [3.568, 7.32, 6.343]]}}, "run_times": ["melt and quench on the learned potential PET-MAD-S 1.6 (with VASP's single points, to correct its pressure), 6 runs (97 to 102 atoms): 4,481 to 6,659 s each on 4 vCPUs (AMD EPYC, Intel Xeon).", "r²SCAN+rVV10 relaxation in VASP, 6 runs (97 to 102 atoms): 191 to 667 s each on 16 vCPUs (AMD EPYC, Intel Xeon).", "r²SCAN response to a field in VASP, 4 runs (97 to 102 atoms): 494 to 1,414 s each on 16 vCPUs (AMD EPYC, Intel Xeon).", "r²SCAN+rVV10 force constants in VASP, 4 runs (97 to 102 atoms): 446 to 702 s each on 16 vCPUs (AMD EPYC).", "r²SCAN+rVV10 elastic constants in VASP, 6 runs (97 to 102 atoms): 534 to 1,024 s each on 16 vCPUs (AMD EPYC, Intel Xeon).", "HSE06 levels in VASP, 4 runs (97 to 102 atoms): 85 to 218 s each on 16 vCPUs (AMD EPYC, Intel Xeon).", "r²SCAN optical spectrum in VASP, 4 runs (97 to 102 atoms): 436 to 626 s each on 16 vCPUs (AMD EPYC, Intel Xeon)."]}